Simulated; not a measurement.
{"title": "Nb dissolved in TiB₂", "series": ["Guests in TiB₂, between the sites", "Guests in TiB₂, on the Ti site", "Nb in conducting borides, oxides and phosphides, between the sites", "Nb in conducting borides, oxides and phosphides, on a metal's site"], "method": "Plane-wave PAW DFT in our DFT code, in a neutral periodic cell of the ideal crystal, of fixed size, at 0 K, with no zero-point energy or spin–orbit coupling. The learned potential PET-OMat-S 1.0 proposed starting structures, and gives none of the values. r²SCAN relaxed them with quicker settings: a 2×2×2 k-mesh, a smearing of 0.2 eV, coarser grids, larger cores for a host's late metals, and plane waves that fade out around 390 eV. r²SCAN's energies are single points at those structures, on a 6×6×5 mesh (interpolated from a coarser one) with that cutoff at 390 eV and a search for lower electronic and magnetic states, and are extrapolated from a smearing of 0.1 eV to none. PBEsol, RPBE and optB86b-vdW gave single points on the coarse mesh, with spin only where r²SCAN has moments and with those structures stretched to each one's own lattice, and take r²SCAN's correction for the mesh.", "definitions": "A solution energy is that of putting one guest atom in the crystal, and is positive where that costs energy. The guest comes from body-centred cubic Nb. A removed host atom goes to a reservoir at either of two limits. Each is where the host meets that pure element (hexagonal close-packed Ti; α-rhombohedral B) or, if that comes first, where the other element's vacancies cost nothing. Each method has its own limits, which are named as in r²SCAN. These are outer bounds, which ignore antisites, the host's other compounds and any that the guest would form. A relaxation volume is by how much the defect would swell the crystal at a fixed shape (which the bulk modulus also assumes), from the cell's pressure. The strain energy is roughly what that swelling would take off the solution energy, and hasn't been taken off. A route's highest saddle includes the making of any vacancy, and so is its activation energy in equilibrium, along its easiest direction. Routes and sites that aren't listed aren't compared, and may be lower.", "known_errors": "These solution energies haven't been checked against measurements. In compounds, activation energies were on average 51% off the measured ones, and 9 of 10 were too high. That misses our mark for the values. In tests, a final mesh 1.6 times as dense moved 9 solution energies by 0.03 eV on average (0.9% of their size, and 0.06 eV at most). Cells of twice the size moved 15 solution energies by 0.05 eV on average (1.4% of their size, and 0.19 eV at most). VASP in our DFT code's place moved 9 solution energies by 0.01 eV on average (0.3% of their size, and 0.03 eV at most).", "doubts": ["Some of these results are doubtful; see the notes after them."], "host": {"name": "TiB₂", "structure": "AlB₂ type", "space_group": "P6/mmm (191)", "r²SCAN lattice constants, Å": [3.025, 3.025, 3.222], "r²SCAN bulk modulus, GPa": 263, "supercell": "192 sites, at least 12.1 Å from their images", "formation energy, eV per atom": {"r²SCAN": -1.12, "PBEsol": -1.13, "RPBE": -1.04, "optB86b-vdW": -1.1}, "r²SCAN mean Bader charges, e": {"Ti": 1.54, "B": -0.77}, "r²SCAN chemical potentials, in eV from the pure elements'": {"Ti-rich": {"Ti": 0.0, "B": -1.68}, "B-rich": {"Ti": -3.36, "B": 0.0}}}, "sites": {"on the Ti site": {"solution energy, eV": {"against pure Ti": {"r²SCAN": 0.84, "PBEsol": 0.76, "RPBE": 0.7, "optB86b-vdW": 0.81}, "Ti-rich": {"r²SCAN": 0.84, "PBEsol": 0.76, "RPBE": 0.7, "optB86b-vdW": 0.81}, "B-rich": {"r²SCAN": -2.52, "PBEsol": -2.63, "RPBE": -2.41, "optB86b-vdW": -2.48}}, "agreement": "r²SCAN, PBEsol, RPBE and optB86b-vdW put its value against pure Ti from 0.70 to 0.84 eV, a spread of 17% of r²SCAN's value.", "in r²SCAN": {"guest's nearest atoms' distances, Å": {"B": [2.4, 2.4, 2.4, 2.4, 2.4, 2.4, 2.4, 2.4, 2.4, 2.4, 2.4, 2.4], "Ti": [3.03, 3.03, 3.03, 3.03, 3.03, 3.03]}, "guest's Bader charge, e": 1.44, "guest's Bader volume, Å³": 11.2, "guest's moment, μB": 0.0, "relaxation volume, Å³": 2.2, "those distances in the perfect crystal, Å": {"B": [2.38, 2.38, 2.38, 2.38, 2.38, 2.38, 2.38, 2.38, 2.38, 2.38, 2.38, 2.38], "Ti": [3.02, 3.02, 3.02, 3.02, 3.02, 3.02]}, "guest's distance from the site, Å": 0.0, "largest move of a host atom, Å": 0.03, "strain energy of the fixed cell, eV": 0.0, "atoms around the guest (x y z from it, Å)": "B 0.00 -1.76 1.63; B 1.52 -0.88 1.63; B 1.52 0.88 1.63; B 0.00 1.76 1.63; B -1.52 -0.88 1.63; B -1.52 0.88 1.63; B 1.52 -0.88 -1.64; B 0.00 -1.76 -1.63; B -1.52 0.88 -1.63; B 1.52 0.88 -1.63; B 0.00 1.76 -1.63; B -1.52 -0.88 -1.64; Ti 3.03 0.00 0.00; Ti 1.51 -2.62 0.00; Ti -1.51 -2.62 0.00; Ti -3.03 0.00 0.00; Ti -1.51 2.62 0.00; Ti 1.51 2.62 0.00; Ti 0.00 0.00 3.22; Ti 0.00 0.00 -3.22"}}, "added, as an interstitial": {"solution energy, eV": {"r²SCAN": 11.65, "PBEsol": 11.32, "RPBE": 11.27, "optB86b-vdW": 11.18}, "agreement": "r²SCAN, PBEsol, RPBE and optB86b-vdW put it from 11.18 to 11.65 eV, a spread of 4% of r²SCAN's value.", "in r²SCAN": {"form": "The guest is on a site of Ti, 0.07 Å from its centre. Empty or shared site: Ti (3.0 Å from the guest). An atom of Ti (3.1 Å from the guest) lies off the sites, 1.79 Å from an atom of Ti. An atom of Ti (3.1 Å from the guest) lies off the sites, 1.79 Å from an atom of Ti.", "guest's nearest atoms' distances, Å": {"B": [2.4, 2.4, 2.42, 2.42, 2.43, 2.43, 2.44, 2.44, 2.44, 2.44, 2.45, 2.45], "Ti": [3.06, 3.06, 3.07, 3.07, 3.08, 3.08, 3.09]}, "guest's Bader charge, e": 1.44, "guest's Bader volume, Å³": 11.5, "guest's moment, μB": 0.0, "relaxation volume, Å³": 22.4, "atoms around the guest (x y z from it, Å)": "B 1.47 0.88 1.68; B 1.47 -0.89 -1.68; B -0.06 1.76 1.65; B -0.06 -1.77 -1.65; B -1.58 0.88 1.63; B -1.58 -0.88 -1.63; B -0.08 1.78 -1.66; B -0.08 -1.78 1.66; B -1.58 -0.88 1.63; B -1.58 0.88 -1.63; B 1.43 0.93 -1.76; B 1.43 -0.93 1.76; Ti -1.58 2.62 0.00; Ti -1.58 -2.62 0.00; Ti 1.39 2.74 0.00; Ti 1.39 -2.74 0.00; Ti 2.95 0.89 -0.13; Ti 2.95 -0.88 0.13; Ti -3.09 0.00 0.00; Ti -0.07 0.00 3.24; Ti -0.07 0.00 -3.24", "strain energy of the fixed cell, eV": 0.25}}}, "compared": {"Ti-rich": {"lowest of these sites": {"r²SCAN": "Ti site", "PBEsol": "Ti site", "RPBE": "Ti site", "optB86b-vdW": "Ti site"}, "each route's highest saddle over the guest on its lowest site, eV": {"by Ti vacancies": {"r²SCAN": 12.26, "PBEsol": 12.82, "RPBE": 11.73, "optB86b-vdW": 12.22}}}, "B-rich": {"lowest of these sites": {"r²SCAN": "Ti site", "PBEsol": "Ti site", "RPBE": "Ti site", "optB86b-vdW": "Ti site"}, "each route's highest saddle over the guest on its lowest site, eV": {"by Ti vacancies": {"r²SCAN": 8.9, "PBEsol": 9.43, "RPBE": 8.62, "optB86b-vdW": 8.93}}}}, "notes_on_the_results": {"doubts": ["The route by Ti vacancies has doubts, which its own record lists."]}, "run_times": ["r²SCAN relaxation of the perfect supercell, in our DFT code (192 atoms): 76 s on 16 vCPUs (AMD EPYC).", "r²SCAN single points at the full cutoff, on the fine mesh with a search for lower electronic states, and on the coarse mesh, in our DFT code (192 atoms): 831 s on 16 vCPUs (Intel Xeon).", "single points in PBEsol, RPBE, optB86b-vdW, in our DFT code (192 atoms): 170 s on 8 vCPUs (AMD EPYC).", "relaxations of a reference crystal or molecule in each functional, in our DFT code, 8 runs (1 to 36 atoms): 5 to 49 s each on 8 vCPUs (AMD EPYC).", "a search for single sites' forms with the learned potential PET-OMat-S 1.0, which only proposes structures (192 atoms): 95 s on 4 vCPUs (AMD EPYC).", "r²SCAN relaxations of one site, in our DFT code (192 atoms): 241 s on 8 vCPUs (AMD EPYC 9755).", "r²SCAN single points at the full cutoff, on the fine mesh with a search for lower electronic states, and on the coarse mesh, in our DFT code, 8 runs (192 to 193 atoms): 29 to 34 s each on one H100.", "single points in PBEsol, RPBE, optB86b-vdW, in our DFT code, 2 runs (192 to 193 atoms): 10 to 44 s each on one H100.", "a search for forms and paths with the learned potential PET-OMat-S 1.0, which only proposes structures, 2 runs (193 atoms): 5,163 to 7,180 s each on 8 vCPUs (AMD EPYC, Intel Xeon).", "a stretch of the search for the lowest path, which is many r²SCAN relaxations and elastic bands, in our DFT code (193 atoms): 2,240 s on one H100."]}